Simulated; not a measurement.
{"formula": "C6H6BBrO2", "space_group": "P-1", "property": "spin–orbit splittings at the band edges", "method": {"name": "r²SCAN with spin–orbit coupling", "program": "dft", "known_error": "In our tests on 11 semiconductors with no atom heavier than tellurium, r²SCAN's split-off energies were typically 5% under the measured ones (in Carrier and Wei, arXiv:cond-mat/0403409), while its gaps are usually too narrow, and its spin splittings have had only one test against measurement (Sakano et al., arXiv:1205.3005)."}, "notes": ["The bands, and so the gap, were made self-consistent with spin–orbit coupling, with no atom moved.", "The crystal has an inversion, which with time reversal keeps every level twofold, so no band's spins are split.", "Coordinates of k are in the reciprocal axes of the conventional cell.", "The remaining notes are on the crystal's structure and ground state.", "In a crystal of molecules, the gap in r²SCAN+rVV10 was typically 35 to 45% narrower than by G₀W₀ in our tests."], "structure": {"cell": {"a": 4.954, "b": 7.109, "c": 10.614, "alpha": 106.31, "beta": 96.27, "gamma": 99.84}, "sites": [["C", "2i", 0.0216, 0.1464, 0.1857], ["C", "2i", 0.0499, 0.8608, 0.3178], ["C", "2i", 0.1911, 0.1576, 0.7686], ["C", "2i", 0.2024, 0.0138, 0.8336], ["C", "2i", 0.26, 0.1593, 0.2744], ["C", "2i", 0.276, 0.0181, 0.3408], ["H", "2i", 0.2339, 0.5741, 0.9909], ["H", "2i", 0.3671, 0.2799, 0.784], ["H", "2i", 0.4108, 0.3701, 0.1], ["H", "2i", 0.391, 0.0282, 0.9011], ["H", "2i", 0.463, 0.0306, 0.4081], ["H", "2i", 0.438, 0.2825, 0.2939], ["B", "2i", 0.005, 0.3047, 0.1109], ["O", "2i", 0.2383, 0.4169, 0.0875], ["O", "2i", 0.2475, 0.6655, 0.9359], ["Br", "2i", 0.0732, 0.6639, 0.4063]], "relaxed_in": "r²SCAN+rVV10", "starting_structure": "a measured one from the Crystallography Open Database"}, "values": {"r²SCAN_gap_without_the_coupling_eV": 3.83, "r²SCAN_gap_with_the_coupling_eV": 3.82, "valence_top_at": "zone-boundary point k = (0, 0, 0.5)", "conduction_bottom_at": "zone-boundary point k = (0.5, 0, −0.5)", "valence_spin_splitting_meV": 0, "valence_spin_splitting_coefficient_α_eV_Å": 0, "conduction_spin_splitting_meV": 0, "conduction_spin_splitting_coefficient_α_eV_Å": 0}, "ground_state": {"method": "r²SCAN+rVV10", "program": "dft", "energy_above_hull_meV_per_atom": 182, "magnetic_order": "none"}, "notes_on_the_results": {"notes": ["Without the coupling, neither edge is a threefold level that lies clear of the other bands, so no split-off energy is given.", "The remaining notes are on the crystal's structure and ground state.", "Its volume ends 7% smaller than in the measured structure from which it began. The calculation leaves out thermal and zero-point expansion."]}, "run_times": {"this_property": ["r²SCAN single point, 2 runs (32 atoms): 6 s (30 k-points) and 12 s (120 k-points) on 16 vCPUs.", "r²SCAN single point with band energies, 2 runs (32 atoms, 30 k-points): 6 s (bands at 115 k-points) and 17 s (bands at 45 k-points) on 16 vCPUs.", "r²SCAN+SOC single point with band energies (32 atoms, 30 k-points, with a search for the band edges over many further k-points): 23 s on 16 vCPUs (Intel Xeon).", "Together these used 17 vCPU-minutes."]}}